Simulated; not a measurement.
{"formula": "MoCrFe4", "space_group": "F-43m", "property": "magnetic ground state among collinear orders", "method": {"name": "r²SCAN", "program": "dft", "known_error": "On metals of V to Ni other than oxides and halides in our tests, it told rightly whether a magnet has a net moment or is an antiferromagnet in 82 of 96, made strong magnets' net moments 14% too large on average, and gave moments to 13 of 22 that have no magnetic order. Its competing phases and elements may have used any of our builds. Put on one zero, their energies agreed within 0.13 meV per atom in nine of ten, but about one magnetic run in fifty ended in another state."}, "notes": ["The moments are spins alone, and a site's is that within a sphere whose radius is about 0.4 of its atom's shortest bond.", "The polarisation is averaged over about 0.1 eV.", "Moments that are too large can reverse the polarisation's sign, as they do in iron.", "r²SCAN puts the magnetic metals Cr, Fe and Co too low in energy beside many of their compounds, so one that has been made can seem unstable, most of all where that element is among its competing phases.", "In our tests r²SCAN made most magnetic metals' net moments too large, a few by over half. A weak moment can be several times too large, and even a large one may not be real."], "caution": "Some of these results are doubtful; see the notes after them.", "structure": {"cell": {"a": 6.748}, "sites": [["Mo", "4a", 0, 0, 0], ["Cr", "4c", 0.25, 0.25, 0.25], ["Fe", "16e", 0.6245, 0.6245, 0.6245]], "relaxed_in": "r²SCAN", "starting_structure": "a calculated one from the Alexandria database"}, "values": {"magnetic_order": "ferrimagnetic", "kind_of_order_is_decided_in_this_method": true, "net_moment_μB_per_formula_unit": 11.91, "magnetisation_T": 1.81, "site_moments_μB": {"Mo": -0.92, "Cr": 2.9, "Fe": 2.59}, "spin_polarisation_at_fermi_level_percent": 6, "list_of_orders": [{"order": "parallel spins on Cr and Fe with Mo opposed", "energy_meV_per_magnetic_atom": 0}, {"order": "spins opposed in none of the Fe–Fe pairs at 2.38 Å, half at 2.40 Å, 1/4 of the Cr–Fe pairs at 2.80 Å and half of the Fe–Mo pairs at 2.80 Å (0.2 μB on Mo)", "energy_meV_per_magnetic_atom": 60}, {"order": "Fe opposed to Mo and Cr (spins opposed in none of the Fe–Fe pairs at 2.38 Å, none at 2.40 Å, all of the Cr–Fe pairs at 2.80 Å and all of the Fe–Mo pairs at 2.80 Å) (1.2 μB on Mo)", "energy_meV_per_magnetic_atom": 69}]}, "ground_state": {"method": "r²SCAN", "program": "dft", "energy_above_hull_meV_per_atom": 203}, "notes_on_the_results": {"notes": ["By their coarse meshes of k-points, the list's energies can be several meV off.", "This is the lowest state found from 12 collinear starts. The list's distances and energies, per Cr or Fe atom, are from rougher runs with fewer k-points, on the structure relaxed from parallel spins. With the two compared states relaxed and with the full k-points, the best other state whose large spins aren't parallel lies 54 meV per Cr or Fe atom higher. The list leaves out further states, from +132 up."]}}